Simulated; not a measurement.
{"formula": "Ca2Bi2O2Se3", "space_group": "C2/m", "property": "Seebeck coefficient against doping and temperature", "of": {"carriers": "electrons"}, "method": {"name": "Boltzmann equation at a constant relaxation time, on r²SCAN's bands with spin–orbit coupling", "program": "The DFT code and BoltzTraP2 26.3.1", "known_error": "In our tests on 18 doped crystals with gaps under 1 eV in r²SCAN, it missed 76 measured coefficients by 24 μV/K in the median, and nine in ten by under 100."}, "notes": ["BoltzTraP2 interpolated the bands from 546 k-points that symmetry leaves distinct, and misses further points near the edges by about 1 meV.", "Each mass is that of one parabolic band with as many electrons and the same conductivity or Seebeck coefficient. Those are of the electrons alone, and count the undoped crystal's own among them.", "While one sign of carrier conducts, the coefficient depends on how the relaxation time changes with energy, and not on its length. The second set of values has scattering in proportion to the density of states, which in doped crystals missed measurements by more, nearly always falling short, and sometimes had the wrong sign.", "The highest power factor is sought among the dopings of 10¹⁷ to 10²¹ per cm³ that give the coefficient the carriers' own sign, and leave the Fermi level within 0.5 eV of the gap.", "Doping only moves the Fermi level in the static crystal's bands, which is crude at 10²¹ per cm³. Phonon drag and polarons are left out, and whether the crystal can be so doped or so heated isn't calculated.", "The remaining notes are on the crystal's structure and ground state.", "Without spin–orbit coupling, the gap in r²SCAN of a compound of Pb, Bi or Po can be far wider than the real one, as it is in PbTe and Bi₂Te₃.", "With spin–orbit coupling a gap in r²SCAN is usually too narrow, so it needn't be nearer the real one than the gap without."], "caution": "Some of these results are doubtful; see the notes after them.", "values": {"net_doping_per_cm3": [1e+18, 1e+19, 1e+20, 1e+21], "seebeck_coefficient_microvolt_per_K": {"300 K": [-541, -349, -184, -62], "600 K": [-663, -468, -276, -110], "900 K": [-198, -505, -325, -141]}, "seebeck_coefficient_with_scattering_by_density_of_states_microvolt_per_K": {"300 K": [-416, -226, -85, -15], "600 K": [-542, -358, -177, -52], "900 K": [312, -349, -243, -90]}, "seebeck_coefficient_by_axis_microvolt_per_K": {"best conducting": {"300 K": [-530, -338, -176, -60], "600 K": [-658, -462, -271, -112], "900 K": [-354, -512, -326, -147]}, "second": {"300 K": [-565, -372, -199, -66], "600 K": [-672, -477, -284, -107], "900 K": [-74, -497, -323, -131]}, "third": {"300 K": [-519, -328, -171, -78], "600 K": [-656, -467, -279, -122], "900 K": [221, -468, -332, -150]}}, "conductivity_over_relaxation_time_1e18_per_ohm_m_s": {"300 K": [0.06, 0.59, 5.6, 42], "600 K": [0.048, 0.47, 4.6, 36], "900 K": [0.087, 0.39, 3.7, 31]}, "conductivity_over_relaxation_time_by_axis_1e18_per_ohm_m_s": {"best conducting": {"300 K": [0.12, 1.1, 10, 69], "600 K": [0.085, 0.84, 8.1, 61], "900 K": [0.13, 0.68, 6.6, 54]}, "second": {"300 K": [0.059, 0.6, 6.2, 52], "600 K": [0.055, 0.54, 5.4, 44], "900 K": [0.12, 0.46, 4.4, 37]}, "third": {"300 K": [0.0045, 0.044, 0.38, 2.8], "600 K": [0.0033, 0.033, 0.31, 2.6], "900 K": [0.012, 0.028, 0.26, 2.3]}}, "undoped_seebeck_coefficient_microvolt_per_K": {"600 K": 144, "900 K": 139}, "undoped_seebeck_coefficient_with_scattering_by_density_of_states_microvolt_per_K": {"600 K": 593, "900 K": 413}, "undoped_seebeck_coefficient_by_axis_microvolt_per_K": {"best conducting": {"600 K": 313, "900 K": 245}, "second": {"600 K": -128, "900 K": -35}, "third": {"600 K": 550, "900 K": 424}}, "undoped_conductivity_over_relaxation_time_1e18_per_ohm_m_s": {"600 K": 0.0034, "900 K": 0.088}, "undoped_conductivity_over_relaxation_time_by_axis_1e18_per_ohm_m_s": {"best conducting": {"600 K": 0.0053, "900 K": 0.13}, "second": {"600 K": 0.0042, "900 K": 0.11}, "third": {"600 K": 0.00064, "900 K": 0.017}}, "undoped_carriers_of_each_sign_per_cm3": {"600 K": 2.6e+16, "900 K": 7.9e+17}, "fermi_level_above_the_conduction_band_bottom_eV": {"300 K": [-0.08, -0.02, 0.05, 0.18], "600 K": [-0.25, -0.13, 0.0, 0.16], "900 K": [-0.42, -0.27, -0.09, 0.13]}, "conductivity_mass_in_electron_masses": {"300 K": [0.47, 0.48, 0.5, 0.68], "600 K": [0.59, 0.59, 0.61, 0.78], "900 K": [0.74, 0.74, 0.75, 0.9]}, "seebeck_mass_in_electron_masses": {"300 K": [1.4, 1.5, 1.8, 2.1], "600 K": [1.9, 1.9, 2.0, 2.0], "900 K": [1.9, 1.9, 1.9, 1.9]}, "highest_power_factor_over_relaxation_time_1e10_W_per_m_K2_s": {"300 K": 22, "600 K": 50, "900 K": 65}, "doping_at_that_power_factor_per_cm3": {"300 K": 3e+20, "600 K": 5e+20, "900 K": 6e+20}, "seebeck_coefficient_at_that_power_factor_microvolt_per_K": {"300 K": -124, "600 K": -158, "900 K": -176}, "gap_of_these_bands_eV": 0.79}, "structure": {"cell": {"a": 13.262, "b": 4.004, "c": 9.269, "beta": 122.46}, "sites": [["Ca", "4i", 0.1184, 0, 0.4036], ["Bi", "4i", 0.3062, 0, 0.8638], ["O", "4i", 0.3125, 0, 0.641], ["Se", "2a", 0, 0, 0], ["Se", "4i", 0.3776, 0, 0.2923]], "relaxed_in": "r²SCAN", "starting_structure": "a calculated one, made by putting other elements into a structure from the Materials Project or the Crystallography Open Database and relaxing it with the learned potential PET-OMat"}, "ground_state": {"method": "r²SCAN", "program": "dft", "energy_above_hull_meV_per_atom": 17, "magnetic_order": "none"}, "notes_on_the_results": {"notes": ["The undoped crystal's own electrons and holes change the coefficient by 10 μV/K or more up to 10¹⁹ per cm³ at 900 K, and the second set's often at heavier doping and lower temperature too. Those values hang on the gap, and on giving electrons and holes the same relaxation time. r²SCAN usually makes a gap too narrow. HSE06 gives these bands a gap of 0.97 eV.", "The bands have a gap of 0.79 eV, against a gap of 1.06 eV without spin–orbit coupling.", "Within 0.3 eV of their bottom, the conduction bands have minima at Γ (one valley), at a point near k = (1, 0.33, 0) (2 valleys, 0.05 eV higher) and at a point near k = (0.01, 0.51, 0.49) (2 valleys, 0.29 eV higher). Here k is in the reciprocal axes of the conventional cell. Valleys with a barrier of under 15 meV between them count as one.", "The undoped values hang on the gap, and the coefficient above all on the assumption that electrons and holes have the same relaxation time. At 600 K they hold only for a perfect crystal, since a real one's defects can outnumber so few carriers. At 300 K the gap is too wide for the sums to give them.", "The values without an axis are for grains of all orientations side by side. In so low a symmetry the axes are the conductivity's principal ones, which are found anew at each doping and temperature. It can conduct under 5% as well along the third as it does at best, so the coefficient there is of little use, and a few carriers of the other sign can set it."]}, "run_times": {"this_property": ["r²SCAN+SOC single point with band energies, 3 runs (9 atoms, 48 k-points): from 16 s (bands at 58 k-points) to 54 s (bands at 257 k-points) on 16 vCPUs (AMD EPYC), summing to 2.0 min.", "BoltzTraP2, band interpolation and Boltzmann transport (9 atoms, 4 bands, 546 irreducible k-points): 5 s on 4 vCPUs (AMD EPYC).", "BoltzTraP2, band interpolation and search for valleys (9 atoms, 4 bands, 546 irreducible k-points): 5 s on 4 vCPUs (AMD EPYC).", "Together these used 32 vCPU-minutes."]}}